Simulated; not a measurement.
{"formula": "GdSi3N5", "space_group": "P2_12_12_1", "property": "electric field gradients and quadrupole couplings", "method": {"name": "r²SCAN", "program": "dft", "known_error": "In our tests on 74 crystals, none a known magnet or with a U, 83 quadrupole couplings lay typically 10% from the measured ones, but small ones can be far off, and in four salts with nearly degenerate d orbitals Fe's Mössbauer splittings were mostly 1.6 to 3 times too large."}, "notes": ["The gradients are for atoms at rest. Vzz is the tensor's principal value of largest size. A coupling is the size of eQVzz/h, for the isotope's tabulated quadrupole moment Q (Stone, IAEA, INDC(NDS)-0833, 2021). A site's number counts its element's sites in the structure's order.", "Spin–orbit coupling is left out, which can move the gradients at and beside Gd. In our tests it moved some heavy elements' by next to nothing, and Bi's in Bi₂Se₃ by over half.", "The gradient at Gd is less sure than the known error says: in our tests on three metals, Gd's was 0.4 to 1.6 times the measured one.", "The gradients are those of the magnetic state, whose order, uneven filling of the orbitals or slight distortion can give a site a gradient or an asymmetry that the structure's symmetry forbids. Where it makes a site's atoms differ, the largest is given. An NQR line leaves out the hyperfine field of that order, which would split it.", "The remaining notes are on the crystal's structure and ground state.", "The gap in r²SCAN is typically 20 to 30% too narrow, by our tests.", "r²SCAN can choose the wrong magnetic order, or give one to a crystal that really has none."], "caution": "Some of these results are doubtful; see the notes after them.", "values": {"sites": {"Gd": {"Vzz_1e21_V_per_m2": -19.3, "asymmetry": 0.96, "isotope": "155Gd", "quadrupole_coupling_size_MHz": 594, "highest_NQR_line_MHz": 339}, "Si1": {"Vzz_1e21_V_per_m2": -3.15, "asymmetry": 0.5}, "Si2": {"Vzz_1e21_V_per_m2": 2.91, "asymmetry": 0.44}, "Si3": {"Vzz_1e21_V_per_m2": -3.3, "asymmetry": 0.65}, "N1": {"Vzz_1e21_V_per_m2": -2.16, "asymmetry": 0.92, "Vzz_axis": "at 87° to its shortest bond (to Si)", "isotope": "14N", "quadrupole_coupling_size_MHz": 1.07, "highest_NQR_line_MHz": 1.05}, "N2": {"Vzz_1e21_V_per_m2": 1.54, "asymmetry": 0.99, "isotope": "14N", "quadrupole_coupling_size_MHz": 0.761, "highest_NQR_line_MHz": 0.759}, "N3": {"Vzz_1e21_V_per_m2": 1.83, "asymmetry": 0.34, "Vzz_axis": "towards a neighbouring Si", "isotope": "14N", "quadrupole_coupling_size_MHz": 0.905, "highest_NQR_line_MHz": 0.757}, "N4": {"Vzz_1e21_V_per_m2": -2.51, "asymmetry": 0.5, "Vzz_axis": "at 73° to its shortest bond (to Si)", "isotope": "14N", "quadrupole_coupling_size_MHz": 1.24, "highest_NQR_line_MHz": 1.09}, "N5": {"Vzz_1e21_V_per_m2": -3.0, "asymmetry": 0.23, "Vzz_axis": "at 78° to its shortest bond (to Si)", "isotope": "14N", "quadrupole_coupling_size_MHz": 1.48, "highest_NQR_line_MHz": 1.2}}}, "structure": {"cell": {"a": 4.734, "b": 7.77, "c": 11.173}, "sites": [["Gd", "4a", 0.0008, 0.056, 0.3233], ["Si", "4a", 0.0083, 0.7921, 0.5826], ["Si", "4a", 0.0262, 0.6625, 0.8365], ["Si", "4a", 0.0351, 0.9648, 0.0402], ["N", "4a", 0.0664, 0.8433, 0.9172], ["N", "4a", 0.1776, 0.8847, 0.1691], ["N", "4a", 0.179, 0.7057, 0.7013], ["N", "4a", 0.1978, 0.4795, 0.9026], ["N", "4a", 0.2201, 0.1465, 0.9852]], "relaxed_in": "r²SCAN", "starting_structure": "a guess, made by putting other elements into another crystal's structure, and relaxing or resizing it with learned potentials"}, "ground_state": {"method": "r²SCAN", "program": "dft", "energy_above_hull_meV_per_atom": 24, "magnetic_order": "ferromagnetic", "kind_of_order_is_decided_in_this_method": false}, "notes_on_the_results": {"notes": ["By Löwdin's projections, N1's p orbital along the axis of Vzz holds 1.58 electrons, and the two across it 1.50 each on average; N4's p orbital along the axis of Vzz holds 1.62 electrons, and the two across it 1.47 each on average; N5's p orbital along the axis of Vzz holds 1.62 electrons, and the two across it 1.48 each on average. These counts move charge from anions to cations, so they compare only between sites with like neighbours, and to about 0.03 electron. In our tests an imbalance of under 0.2 electron followed the gradient poorly.", "Where the asymmetry is near 1, Vzz's sign and axis say little.", "The remaining notes are on the crystal's structure and ground state.", "The magnetic order is undecided, since the lowest states are too close to rank with confidence."]}, "run_times": {"this_property": ["r²SCAN single point with electric field gradients (36 atoms, 96 k-points, spin-polarised): 64 s on 16 vCPUs (AMD EPYC).", "r²SCAN single point (36 atoms, 96 k-points, spin-polarised): 2.1 min on 16 vCPUs (Intel Xeon).", "Together these used 50 vCPU-minutes."]}}